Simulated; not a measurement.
{"formula": "Ba2Cd", "space_group": "I4/mmm", "property": "electric field gradients and quadrupole couplings", "method": {"name": "r²SCAN+rVV10", "program": "dft", "known_error": "In our tests on 74 crystals, 83 quadrupole couplings of various elements lay typically 10% from the measured ones, and within 25% four times in five, though small ones can be far off."}, "notes": ["The gradients are for atoms at rest. Vzz is the tensor's principal value of largest size. A coupling is the size of eQVzz/h, for the isotope's tabulated quadrupole moment Q (Stone, IAEA, INDC(NDS)-0833, 2021)."], "caution": "Some of these results are doubtful; see the notes after them.", "structure": {"cell": {"a": 4.246, "c": 15.285}, "sites": [["Ba", "4e", 0, 0, 0.3702], ["Cd", "2a", 0, 0, 0]], "relaxed_in": "r²SCAN+rVV10", "starting_structure": "a measured one from the Crystallography Open Database"}, "values": {"sites": {"Ba": {"Vzz_1e21_V_per_m2": 0.59, "asymmetry": 0.0, "Vzz_axis": "along c (towards a neighbouring Ba)", "isotope": "137Ba", "quadrupole_coupling_size_MHz": 3.37, "highest_NQR_line_MHz": 1.69}, "Cd": {"Vzz_1e21_V_per_m2": 1.27, "asymmetry": 0.0}}}, "ground_state": {"method": "r²SCAN+rVV10", "program": "dft", "energy_above_hull_meV_per_atom": 0, "magnetic_order": "none"}, "notes_on_the_results": {"notes": ["At Cd, a coarser mesh of k-points may change the gradient by up to a quarter, or by 0.04 × 10²¹ V/m² where it is small.", "The remaining notes are on the crystal's structure and ground state.", "Learned potentials relaxed some other structures of this formula and put them higher, and DFT didn't calculate them, so one may still be lower."]}, "run_times": {"this_property": ["r²SCAN+rVV10 single point with electric field gradients (3 atoms, 8,000 k-points): 16 s on 16 vCPUs (Intel Xeon).", "r²SCAN+rVV10 single point with electric field gradients (3 atoms, 3,087 k-points): 20 s on 4 vCPUs (AMD EPYC).", "Together these used 5.6 vCPU-minutes."]}}